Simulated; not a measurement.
{"formula": "Pb(OH)I", "space_group": "Pnma", "property": "point defect", "of": {"defect": "Pb vacancy"}, "method": {"name": "HSE06 supercell at one k-point, with the atoms held where r²SCAN left them after a search in PBEsol, and corrected for its size", "program": "VASP 6.6.1, with our DFT code for the band gap and the permittivities, and pydefect 0.10.1 for the correction", "known_error": "This sort of defect wasn't checked systematically, but donors' levels deeper than 0.1 eV were 0.3 eV from measured ones on average, and anion vacancies' 0.5 eV; it binds localised holes less deeply than our study in r²SCAN, by up to 2 eV in the widest gaps."}, "notes": ["Charges from +2 to −4 were calculated, in a supercell of 64 atoms whose images lie 11.6 Å apart. There, at one mean-value k-point, away from Γ, VASP relaxed 28 defect structures with PBEsol, and then, with r²SCAN, the best at each charge that the defect held. A relaxation stops, often at its first step in the second functional, once it is predicted to gain under 4 meV more in the first or 8 meV in the second, and that gain is counted. One that runs out of steps may have up to 50 meV left. The size correction (after Kumagai and Oba) uses a static permittivity of 16 to 40 by axis.", "Only the nearest neighbours are listed, so longer bonds may be left out.", "In such a compound of Pb, HSE06's gap may be too wide as well as too narrow, and the levels' depths err with it.", "The remaining notes are on the crystal's structure and ground state.", "The gap in r²SCAN is typically 20 to 30% too narrow, by our tests.", "With spin–orbit coupling a gap in r²SCAN is usually too narrow, so it needn't be nearer the real one than the gap without."], "caution": "Some of these results are doubtful; see the notes after them.", "structure": {"cell": {"a": 7.915, "b": 4.233, "c": 10.557}, "sites": [["Pb", "4c", 0.1803, 0.25, 0.0794], ["O", "4c", 0.3858, 0.25, 0.4656], ["H", "4c", 0.3146, 0.25, 0.3911], ["I", "4c", 0.4483, 0.25, 0.8189]], "relaxed_in": "r²SCAN", "starting_structure": "a measured one from the Crystallography Open Database"}, "values": {"host_band_gap_eV": 3.68, "stable_charges": null, "transition_levels": [{"charges": "+2/-2", "above_valence_band_eV": null, "below_conduction_band_eV": null}]}, "ground_state": {"method": "r²SCAN", "program": "our DFT code", "energy_above_hull_meV_per_atom": 0, "magnetic_order": "none"}, "notes_on_the_results": {"notes": ["VASP then ran HSE06 on three of the defect's structures and on the perfect cell, with the atoms held. Those are the states that were stable in r²SCAN or might become so, and the hybrid hasn't tested any other charge. The valence-band top is the perfect cell's highest level, moved by r²SCAN's step from its k-point to the true top, and the gap of 3.7 eV is HSE06's by our DFT code. These values leave out spin–orbit coupling, which narrows the ground state's gap by 0.61 eV.", "As the Fermi level rises through the gap, the defect's charge seems to go from +2 to −2. (+2/−2) isn't settled: at a charge of +1, its electron might trap itself in so polar a crystal, and no distortion that would trap it was calculated. The charge of +2 may not be stable at all, since the state at a charge of −1 may lie lower. The charge of −2 may not be stable at all, since the state at a charge of +1 may lie lower.", "Counting from the valence-band top, the study from r²SCAN's energies, in the same gap, has (+2/−1) unsettled at 0.57 eV; (−1/−2) at 0.83 eV. That study's energy at a charge of −1 isn't plain r²SCAN's, whose self-interaction tends to spread a carrier. The trapped hole's energy is taken from its orbital, as calculated in the same structure without that carrier. Not all of that study's levels are settled.", "At a charge of −2, its 3 nearest O (at first 2.38 to 2.49 Å away) move about 0.25 Å outwards. At a charge of +2, one O atom nearby moves 3.3 Å, and then has 1 H at 0.98 Å, and 6 atoms have between them formed 2 I–O bonds of 2.06 to 2.19 Å and 2 I–I bonds of 3.00 to 3.09 Å.", "With self-interaction taken out, the study in r²SCAN traps a hole 0.83 eV from the valence-band top, at a charge of −1. Methods can differ by half an eV or more on such a carrier, even on one structure.", "At a charge of +2, +1 and 0 at least one starting structure didn't settle, or rearranged the whole cell, and is left out. At the higher charges, the vacancy's holes can bond the anions around it in many ways. So further starting structures brought those anions together, or moved one towards the empty site. The most promising new structures, if any, were also relaxed in r²SCAN, and count where it finds them clearly lower. A still lower one isn't ruled out.", "These further numbers aren't settled. A state at a charge of −1 isn't counted, since a carrier is bound less than in r²SCAN with its self-interaction taken out. If it is counted, then by HSE06's own states, at +2, −1 and −2, the metastable (−1/−2) lies 0.50 eV above the valence-band top, and (+2/−2) lies 0.69 eV above the valence-band top."]}, "run_times": {"this_property": ["Our DFT code, r²SCAN single point, 2 runs (16 atoms): 9 s (36 k-points) and 16 s (120 k-points) on 4 vCPUs (AMD EPYC).", "Our DFT code, HSE06 single point with band energies (16 atoms, 20 k-points, bands at 7 k-points): 76 s on 16 vCPUs (Intel Xeon).", "Our DFT code, r²SCAN single point with band energies (16 atoms, 72 k-points, bands at 4 k-points): 9 s on 4 vCPUs (AMD EPYC).", "Our DFT code, r²SCAN DFPT Γ-point phonons, permittivity and Born charges with their ground state (16 atoms, 36 k-points, further k-points of its own for the field's response): 45 s on 16 vCPUs (AMD EPYC).", "Our DFT code, r²SCAN DFPT Γ-point phonons with their ground state (16 atoms, 120 k-points): 45 s on 16 vCPUs (AMD EPYC).", "pydefect, finite-size charge corrections, 48 runs: 1 to 7 s each on 4 vCPUs, summing to 2.3 min.", "Its runs, timed or not, include those on the perfect crystal, and the semilocal search for the defect's structures."]}}